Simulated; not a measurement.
{"formula": "YBi5", "space_group": "Cmmm", "property": "relaxed structure and formation energy", "method": {"name": "r²SCAN+rVV10", "program": "dft", "known_error": "On layered crystals in our tests, it missed measured formation enthalpies by 0.08 eV per atom and volumes by 1.9% on average. Its competing phases and elements may have used any of our builds. Put on one zero, their energies agreed within 0.13 meV per atom in nine of ten, but about one magnetic run in fifty ended in another state."}, "notes": ["The values with spin–orbit coupling rest on a further run, with no atom moved. All the others leave it out.", "The hull is built from a list of measured and predicted phases of these elements, in the same method. Most of those were relaxed by a learned potential and then loosely by DFT, which in a few left the potential's cell as it was.", "In our tests the cohesive energies of 22 transition metals missed by 0.4 eV per atom on average, and a compound carries its elements' errors in proportion.", "Without spin–orbit coupling, which lowers free atoms of Tl, Pb, Bi and Po, the cohesive energy is too high.", "The states at the Fermi level are averaged over about 0.1 eV.", "A label such as Bi1 counts that element's sites, in the structure's order.", "The formation energy is relative to hcp Y (ferromagnetic in r²SCAN+rVV10, unlike the real metal; the moments lower that metal by about 40 meV per Y atom) and rhombohedral Bi."], "values": {"formation_energy_eV_per_atom": -0.234, "energy_above_hull_meV_per_atom": 146, "cohesive_energy_eV_per_atom": 3.08, "band_gap_eV": 0.0, "states_at_fermi_level_per_eV_per_atom": 0.63, "unenhanced_sommerfeld_coefficient_mJ_per_K2_per_mol_of_atoms": 1.49, "density_g_per_cm3": 10.3, "volume_Å3_per_atom": 30.45, "magnetic_order": "none", "formation_energy_with_spin_orbit_eV_per_atom": -0.244, "band_gap_with_spin_orbit_eV": 0.0, "states_at_fermi_level_with_spin_orbit_per_eV_per_atom": 0.61, "dimensions_of_bonding": 2, "is_polar": false, "nearest_neighbours_Å": {"Bi–Bi": 3.3, "Y–Bi": 3.3}, "neighbours": {"Y": "12 Bi (4 at 3.30, 4 at 3.42 and 4 at 3.59 Å) [cuboctahedron]", "Bi1": "4 Y at 3.30 Å and 8 Bi (4 at 3.49 and 4 at 3.52 Å) [cuboctahedron]", "Bi2": "6 Bi (4 at 3.30 and 2 at 3.52 Å) and 2 Y at 3.42 Å", "Bi3": "6 Bi (4 at 3.30 and 2 at 3.49 Å) and 2 Y at 3.59 Å"}, "lowest_mixture_of_other_formulas": [{"formula": "Bi", "share_of_atoms": 0.667}, {"formula": "YBi", "space_group": "Fm-3m", "share_of_atoms": 0.333, "formation_energy_eV_per_atom": -1.141, "structure_is_from": "the Materials Project"}], "energy_above_that_mixture_meV_per_atom": 146}, "structure": {"cell": {"a": 4.517, "b": 16.802, "c": 4.815}, "sites": [["Y", "2a", 0, 0, 0], ["Bi", "2c", 0.5, 0, 0.5], ["Bi", "4i", 0, 0.3471, 0], ["Bi", "4j", 0, 0.1586, 0.5]], "relaxed_in": "r²SCAN+rVV10", "before_relaxation": {"source": "a calculated one from the Alexandria database", "space_group": "Cmmm", "cell": {"a": 4.71, "b": 16.52, "c": 4.811}, "sites": [["Y", "2a", 0, 0, 0], ["Bi", "2c", 0.5, 0, 0.5], ["Bi", "4i", 0, 0.3487, 0], ["Bi", "4j", 0, 0.1661, 0.5]]}}, "notes_on_the_results": {"notes": ["DFT reaches this structure both by itself and after a learned potential has taken the relaxation's first steps. No distortion of lower symmetry was looked for, except any that an order of spins or orbitals brings, so the crystal may be unstable against one.", "The strongest bonds, judged by their lengths, form layers, and the shortest contact between those is Bi–Bi at 3.81 Å.", "Another structure of this formula, one built by analogy with a form of YP₅, in space group P2_1/m, lies 38 meV per atom above the crystal.", "No moments survive from a start with parallel spins."]}, "run_times": {"relaxation_and_ground_state": ["The learned potential PET-MAD, first guess at the structure, which DFT may not use (6 atoms): 14 s on 4 vCPUs (AMD EPYC).", "r²SCAN+rVV10 single point, 4 runs (6 atoms): from 9 s (216 k-points, light settings) to 14 s (216 k-points, spin-polarised, light settings) on 4 vCPUs (AMD EPYC), summing to 50 s.", "r²SCAN+rVV10 relaxation, 2 runs (6 atoms): 14 s (216 k-points, 10 steps) and 14 s (450 k-points, 7 steps) on 16 vCPUs (AMD EPYC).", "r²SCAN+rVV10 relaxation, 2 runs (6 atoms): 13 s (72 k-points, 4 steps) and 13 s (120 k-points, 6 steps) on 4 vCPUs (AMD EPYC).", "r²SCAN+rVV10 single point with band energies (6 atoms, 280 k-points, bands at 220 k-points): 6 s on 16 vCPUs (AMD EPYC).", "r²SCAN+rVV10 single point with density of states (6 atoms, 100 k-points, 800-point k-mesh for the density of states): 14 s on 4 vCPUs (AMD EPYC).", "r²SCAN+rVV10+SOC single point with density of states (6 atoms, 100 k-points, 800-point k-mesh for the density of states): 16 s on 16 vCPUs (AMD EPYC).", "Together these used 20 vCPU-minutes."]}}